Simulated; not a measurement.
{"series": "Ga on the Al site of amorphous Al₂O₃ in a stack of amorphous Al₂O₃ on amorphous In₃GaZn₂O₈, by its depth at interface 1, amorphous In₃GaZn₂O₈ under amorphous Al₂O₃", "what_changes": "its depth, and with it the local bonds and strain, and the potential of any built-in field, which in a glass is an accident of this small cell", "about": "These values are gathered from the members' own records, and the series may have further members that aren't given here. A pair of members is compared in the methods that have both. The methods disagree on it if two put it in opposite orders, each by more than any stated margin, and it's otherwise too close to tell if one is within that margin. Signs are counted likewise. A percentage is null where the mean size is within the margin. Agreement between methods doesn't show that they're right.", "quantities": [{"quantity": "the formation energy of charge 0, in eV, with atoms exchanged with their elements", "methods_and_checks": ["Plane-wave PAW DFT, with waves that fade out about a cutoff of 510 eV and end at 561, the one k-point (¼, ¼, ¼) and 0.01 eV of Gaussian smearing. The meta-GGA r²SCAN and the screened hybrid HSE06 each relaxed all the atoms, at a fixed lattice. Each cell is a periodic stack of 200 to 350 atoms or so, and a charge's images are corrected for in a model of layered dielectrics. Each charge has the lowest form that a search found near that site with the charge kept at the defect. Where a level lies outside the stack's gap, one of its charges is only metastable, and may lie several eV over a form that gives its carrier to the bands. A layer's band edges are calculated apart, in the same functional on a k-mesh, and lined up by the potential at its inner atoms. They are the bulk material's, and lack a thin layer's confinement, though a monolayer's are those of the lone sheet. A crystal's have r²SCAN's shift from spin–orbit coupling, which nothing else has, and a glass's lie in the tails of its bands. Against 10 measured levels of dangling bonds at Si and SiC under SiO₂, HSE06 was 0.58 eV off on average (28% of the gap). That failed our check, as it did no better between like cases than predicting no change. On Si its +1/0 levels were on average 0.31 eV too low (28%), and its 0/−1 levels 0.13 eV too high (12%). On SiC those of a C adatom over a second-layer C, which may not be the measured centre, were 2.01 eV too high (62%). Against 46 measured levels of main-group defects in bulk crystals, placed in the middle of such stacks' channels, HSE06 gave a value for 43, and was 0.13 eV off on average (7% of the gap). That missed our marks, but beat predicting no change between like cases. Against 24 measured levels of transition metals placed likewise, HSE06 was 0.18 eV off on average (13% of the gap). That passed our check. Against 9 measured levels in insulators, which are less surely assigned, HSE06 gave a value for 7, and was 0.54 eV off on average (8% of the insulator's calculated gap), mostly too low. That missed our marks, but beat predicting no change between like cases. Against 36 measured valence offsets at insulators, HSE06 was 0.73 eV off on average (36% of their size), mostly too low. That missed our marks, but beat predicting no change between like cases. HSE06's isotropic hyperfine couplings were a median of 22% from 9 measured ones. That missed our marks, but beat predicting no change between like cases."], "members": [{"member": "0.3 Å into the amorphous In₃GaZn₂O₈ from interface 1, amorphous In₃GaZn₂O₈ under amorphous Al₂O₃ (at Al179, which was bonded to five O)", "HSE06": 2.87, "HISS": 3.07, "r²SCAN": 2.93}, {"member": "0.5 Å into the amorphous Al₂O₃ from interface 1, amorphous In₃GaZn₂O₈ under amorphous Al₂O₃ (at Al169, which was bonded to four O)", "HSE06": 2.93, "HISS": 3.19, "r²SCAN": 2.97}, {"member": "1.7 Å into the amorphous Al₂O₃ from interface 1, amorphous In₃GaZn₂O₈ under amorphous Al₂O₃ (at Al178, which was bonded to four O)", "HSE06": 2.92, "HISS": 3.06, "r²SCAN": 2.99}, {"member": "5.1 Å into the amorphous Al₂O₃ from interface 1, amorphous In₃GaZn₂O₈ under amorphous Al₂O₃ (at Al174, which was bonded to five O)", "HSE06": 3.02, "HISS": 3.18, "r²SCAN": 3.08}], "agreement": {"margin": 0.05, "all methods": {"on_each_member's_sign": {"agree": 4, "disagree": 0}, "on_each_pair's_order": {"agree": 2, "disagree": 0, "too_close_to_tell": 4}}, "HISS against HSE06": {"on_each_member's_sign": {"agree": 4, "disagree": 0}, "on_each_pair's_order": {"agree": 3, "disagree": 0, "too_close_to_tell": 3}, "mean_difference": 0.19, "mean_absolute_difference_as_percent_of_the_mean_size": 6.5, "mean_absolute_difference_in_changes_between_members_as_percent_of_their_mean_size": 87.0}, "r²SCAN against HSE06": {"on_each_member's_sign": {"agree": 4, "disagree": 0}, "on_each_pair's_order": {"agree": 3, "disagree": 0, "too_close_to_tell": 3}, "mean_difference": 0.0575, "mean_absolute_difference_as_percent_of_the_mean_size": 2.0, "mean_absolute_difference_in_changes_between_members_as_percent_of_their_mean_size": 19.6}}}]}